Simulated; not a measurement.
{"formula": "CaCo2Si2", "space_group": "I4/mmm", "property": "thermal expansion", "method": {"name": "the quasi-harmonic approximation to first order (Grüneisen's relation), by finite displacements in r²SCAN", "program": "Our DFT code for the forces and stresses, with our own scripts for the phonons and their sums", "known_error": "In our test of r²SCAN on 24 metals, mostly elements, the mean coefficient near 300 K was typically 10% from the measured one, and nine in ten were within 27%, while along an axis r²SCAN and PBEsol differed by up to 7 × 10⁻⁶/K in seven metals, and by 17 in a layered one."}, "notes": ["The phonons are frozen waves at 3 special wavevectors, in supercells of up to 10 atoms, with the crystal pulled and pushed by up to 0.8%.", "The modes and the stiffness are kept as at 0 K, so above 300 K a real crystal's coefficient usually rises further than these do.", "The full quasi-harmonic approximation, which lets the crystal soften as it swells, is no surer than the first order. Here the full approximation takes each frequency as a straight line in the strain. In our test on seven cubic crystals, a fifth to a third of its rise over the first-order value came from that simplification.", "In our test, a finer set of wavevectors typically moved the Grüneisen parameter of a group of modes by under 0.1, but by up to 0.4, and its mean frequency by up to 6%.", "The listed modes are at the volume of 0 K, and their Grüneisen parameters are for pressure from all sides. A single mode's is less sure than a group's, above all at a low frequency.", "In a metal the axes are much less sure than their mean.", "Left out are defects, melting and other changes of phase, and any anharmonicity beyond the modes' shift with strain.", "A mean coefficient is over the directions, and at one temperature unless a range is named. The bulk moduli are Reuss's bound. Those at 0 and 300 K are the static lattice's at those temperatures' volumes, so they have only the softening that comes from swelling. The modes are grouped by frequency, and their Grüneisen parameters are weighted by heat capacity. Those, the thermal pressures and any compliances are at the volume of 0 K with zero-point motion, and the mean coefficient is the thermal pressure over three times the modulus there.", "Wavevectors q are in the reciprocal axes of the conventional cell."], "values": {"mean_linear_expansion_at_300_K_1e-6_per_K": 9.9, "expansion_by_axis_at_300_K_1e-6_per_K": {"a": 8.2, "b": 8.2, "c": 13.3}, "thermal_pressure_by_axis_at_300_K_MPa_per_K": {"a": 3.5, "b": 3.5, "c": 3.2}, "compliances_at_0_K_per_TPa": {"S11 + S12": 3.75, "S13": -1.5, "S33": 7.34}, "mean_linear_expansion_by_temperature_1e-6_per_K": {"100 K": 4.7, "200 K": 8.6, "300 K": 9.9, "400 K": 10.5, "500 K": 10.8, "700 K": 11.1, "1000 K": 11.3, "1300 K": 11.4}, "mean_linear_expansion_from_300_to_1000_K_1e-6_per_K": 10.9, "fully_quasi_harmonic_expansion_at_300_K_1e-6_per_K": 10.5, "electrons_part_of_expansion_1e-6_per_K": 0.1, "mean_gruneisen_parameter_at_300_K": 1.38, "mean_frequency_by_third_of_the_modes_cm-1": {"lowest": 165, "middle": 252, "highest": 380}, "gruneisen_parameter_by_third_of_the_modes": {"lowest": 1.6, "middle": 1.3, "highest": 1.2}, "part_of_mean_expansion_by_third_of_the_modes_1e-6_per_K": {"lowest": 4.3, "middle": 3.1, "highest": 2.5}, "thermal_pressure_at_300_K_MPa_per_K": 3.4, "zero_point_swelling_percent_of_volume": 0.61, "volume_at_300_K_Å3_per_atom": 14.94, "density_at_300_K_g_per_cm3": 4.76, "static_bulk_modulus_GPa": 117, "bulk_modulus_at_0_K_GPa": 113, "bulk_modulus_at_300_K_GPa": 110, "heat_capacity_at_constant_pressure_at_300_K_J_per_K_mol_atoms": 22.1, "specific_heat_at_300_K_J_per_g_K": 0.517, "electrons_part_of_heat_capacity_J_per_K_mol_atoms": 0.3, "calculated_wavevectors": [{"at": "q = (0, 0, 1)", "percent_of_zone": 25.0, "modes_as_cm-1_and_gruneisen_parameter": [[118, 1.5], [118, 1.5], [137, 4.9], [171, 1.24], [171, 1.24], [199, 1.78], [225, 1.28], [225, 1.28], [232, 1.13], [350, 2.03], [352, 0.89], [392, 1.05], [392, 1.05], [396, 1.21], [396, 1.21]]}, {"at": "q = (1/2, 0, 1/2)", "percent_of_zone": 50.0, "modes_as_cm-1_and_gruneisen_parameter": [[149, 0.7], [152, 3.1], [167, 1.1], [182, 1.12], [185, 1.66], [210, 1.9], [223, 1.5], [237, 0.87], [249, 1.37], [351, 1.05], [358, 2.03], [366, 1.02], [381, 0.96], [387, 1.12], [395, 1.06]]}, {"at": "q = (1/2, 1/2, 0)", "percent_of_zone": 25.0, "modes_as_cm-1_and_gruneisen_parameter": [[163, 0.5], [165, 0.6], [182, 3.14], [200, 1.32], [202, 0.68], [205, 1.63], [214, 1.26], [246, 0.91], [246, 0.9], [359, 1.92], [365, 1.21], [372, 1.03], [375, 1.26], [382, 0.98], [390, 0.74]]}]}, "structure": {"cell": {"a": 3.865, "c": 9.891}, "sites": [["Ca", "2a", 0, 0, 0], ["Co", "4d", 0, 0.5, 0.25], ["Si", "4e", 0, 0, 0.3663]], "relaxed_in": "r²SCAN", "starting_structure": "a calculated one from the Materials Project"}, "ground_state": {"method": "r²SCAN", "program": "our DFT code", "energy_above_hull_meV_per_atom": 0, "magnetic_order": "none"}, "repeats": [{"of": "quasi-harmonic phonons", "report": ["Thermal expansion, quasi-harmonic to first order, in VASP with r²SCAN: our DFT code's values, corrected by the difference between the two codes, each about its own structure, at one special wavevector. At 300 K the mean linear coefficient is 9.8 × 10⁻⁶/K: 8.1 across c and 13.2 along c. At that temperature the mean Grüneisen parameter is 1.38, and the thermal pressure coefficient 3.36 MPa/K. From 300 to 1000 K the mean linear expansion averages 10.8 × 10⁻⁶/K. The bulk modulus at 300 K is 110.9 GPa. Any modes with a negative Grüneisen parameter cancel under 1% of what the rest adds.", "VASP ran the phonons at one special wavevector, not at our DFT code's own set, and its values are our DFT code's, corrected by the difference between the two codes there."], "run_times": {"this_calculation": ["Our DFT code, r²SCAN single point, 8 runs (10 atoms, 196 k-points): 25 to 45 s each on 4 vCPUs, summing to 4.8 min."]}}], "notes_on_the_results": {"notes": ["The wavevectors were chosen by the learned potentials PET-OMAD and PET-MAD, which give 9.6 and 9.5 × 10⁻⁶/K for the mean coefficient at 300 K, on structures that the potentials relaxed and DFT didn't. In our tests such a set typically missed a denser one's mean coefficient by 1%, and one time in ten by 4%, and an axis by three times as much.", "No mode at these wavevectors has a negative Grüneisen parameter.", "In DFT the crystal has no imaginary mode at the wavevectors that were calculated for these numbers, near the volume that zero-point motion gives it. The electrons are smeared by 0.25 eV, which can hide an instability that comes from states near the Fermi level. The crystal is stable throughout the zone in the learned potentials PET-OMAD, PET-MAD and PET-OMat, on structures that the potentials relaxed and DFT didn't.", "A separate calculation of its harmonic spectrum, by frozen waves, found no imaginary mode at its own wavevectors."]}, "run_times": {"this_property": ["The learned potential PET-OMAD, relaxation, and quasi-harmonic phonons in supercells (5-atom unit cell): 54 s on 4 vCPUs (Intel Xeon).", "The learned potential PET-MAD, relaxation, and quasi-harmonic phonons in supercells (5-atom unit cell): 82 s on 4 vCPUs (Intel Xeon).", "The learned potential PET-OMat, relaxation, and quasi-harmonic phonons in supercells (5-atom unit cell): 52 s on 4 vCPUs (Intel Xeon).", "Our DFT code, r²SCAN single point, 8 runs (5 atoms, 1,200 k-points): 7 to 20 s each on 4 vCPUs, summing to 1.7 min.", "Our DFT code, r²SCAN single point, 36 runs: from 12 s (5 atoms, 1,200 k-points) to 50 s (10 atoms, 216 k-points) on 4 vCPUs, summing to 21 min.", "Our DFT code, r²SCAN single point, 12 runs (10 atoms, 216 k-points): 9 to 16 s each on 16 vCPUs (AMD EPYC), summing to 2.4 min.", "Together these used 2.3 vCPU-hours."]}}